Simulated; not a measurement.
{"formula": "BaAu6Bi2", "space_group": "Immm", "property": "optical response and colour of a metal", "method": {"name": "r²SCAN+rVV10", "program": "dft", "known_error": "In our tests on 21 metals, its reflectance near 633 nm missed the measured one by 4 percentage points in the median, but by 19 to 28 in copper, TiN and AuAl₂, and in an earlier test by 38 in VN."}, "notes": ["The spectrum is that of independent particles, without local fields or spin–orbit coupling. The free electrons' damping isn't calculated, but taken as 0.1 eV. The transitions between bands are smeared by 0.1 eV, and their lifetimes, which would smooth peaks and dips, are left out.", "A reflectance is a flat surface's at normal incidence, and the colour is that of its mirror reflection in daylight. They and ε are means over polarisations. The film is free-standing and has that mean ε, and the sunlight is AM1.5G. The sphere is far smaller than the wavelength, and a value for a range is a mean over photon energy.", "r²SCAN+rVV10 puts the filled d bands of Au too high, so any transitions from them begin too low, in a true metal by some tenths of an eV.", "The lowest plasmon is taken as the first energy at which ε₁ rises through zero with an ε₂ under 2, or under 5 if that zero is sharp. The strongest peak of energy loss can lie far higher. Over 8 eV ε₁ often grazes zero, so the plasmon can be many eV wide, and another zero could have counted. Its energy hasn't been tested against measurement."], "structure": {"cell": {"a": 4.306, "b": 7.399, "c": 13.87}, "sites": [["Ba", "2a", 0, 0, 0], ["Au", "4h", 0, 0.1859, 0.5], ["Au", "8l", 0, 0.302, 0.3163], ["Bi", "4j", 0.5, 0, 0.3592]], "relaxed_in": "r²SCAN+rVV10", "starting_structure": "a calculated one from the Alexandria database"}, "values": {"unscreened_plasma_energy_of_free_electrons_eV": 4.15, "least_unscreened_plasma_energy_over_polarisations_eV": 3.39, "polarisation_of_plasmon_and_onset": "along c", "lowest_plasmon_eV": 10.51, "interband_onset_eV": null, "reflectance_percent": {"450 nm": 56, "550 nm": 57, "633 nm": 58, "650 nm": 58}, "permittivity_at_633_nm": {"ε1": -2.5, "ε2": 24}, "interband_ε2": {"0.5 eV": 42, "0.75 eV": 32, "1 eV": 28, "1.25 eV": 24, "1.5 eV": 24, "2 eV": 24, "3 eV": 13, "5 eV": 5.4}, "plasmonic_quality_−ε1/ε2_at_633_nm": 0.1, "colour_CIELAB": {"L*": 81, "a*": 0, "b*": 1, "C*": 1}, "sunlight_absorbed_by_an_opaque_piece_percent": 41, "daylight_through_a_10_nm_film_percent": 21, "width_of_hyperbolic_range_eV": 0.0, "absorption_of_a_small_sphere_in_water_um2_per_um3": {"400 to 700 nm": 15, "700 to 1350 nm": 5.4}, "mean_interband_ε2_from_800_to_2500_nm": 29}, "ground_state": {"method": "r²SCAN+rVV10", "program": "dft", "energy_above_hull_meV_per_atom": 121, "magnetic_order": "none"}, "notes_on_the_results": {"notes": ["The free electrons' plasma energy is 4.15 eV (4.0 along a, 3.4 along b and 4.9 along c). The plasmon is given for light polarised along c, where the crystal conducts best. That polarisation's ε₁ first rises through zero at 1.25 eV, but with an ε₂ of 28 that is too damped to count as a plasmon. The lowest zero that is sharp, or has little loss, is the plasmon at 10.51 eV.", "For light polarised along c, the ε₂ of the transitions between bands is already over 1 at 0.3 eV, the lowest energy that is looked at, so no onset is given. A clear window, in which it stays under 1 just above the plasmon, is looked for only where the plasmon lies under 5 eV.", "At 633 nm, by axis, ε is 3.5 + 18i along a, −1.3 + 28i along b and −9.5 + 28i along c. Depending on the polarisation, it reflects 49% along a, 60% along b and 66% along c, a contrast of 17 points.", "The absorption of a small sphere of it in water has no strong, clear peak between 0.5 and 5 eV, but rises to 89 μm² per μm³ by 5 eV. The sphere's plasmon needs ε₁ near −3.5 and a small ε₂.", "From 1.67 eV to 2.45 eV, ε₁ is negative for one polarisation and positive for another, and that is the widest of several such stretches. But to count as hyperbolic it has to be larger in size than ε₂ in both, and no such range is 0.05 eV wide. Within that stretch it comes nearest at 1.92 eV, where ε is 3.5 + 17i along a, −0.90 + 28i along b and −8.8 + 30i along c."]}, "run_times": {"this_property": ["r²SCAN+rVV10 single point with independent-particle optics (9 atoms, 300 k-points, 150-point k-mesh for the optics, 146 bands, k·p interpolation between the k-points): 2.5 min on 4 vCPUs (Intel Xeon)."]}}